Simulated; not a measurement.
{"material": "amorphous La₆₃Ti₃₇ oxide", "nominal_atomic_percent": {"La": 23.46, "O": 62.76, "Ti": 13.78}, "how_its_cells_were_made": "The learned potential PET-MAD-S 1.6 cooled 6 melts of about 102 atoms (starting temperature 3500 to 4200 K) at 76 to 250 K/ps, with its pressure corrected to DFT's, to 45% of their starting temperature, and then to 300 K in a few ps. VASP, in r²SCAN+rVV10 without spin, then relaxed each glass's atoms and volume at 0 K. Springs kept the hot anions from pairing. So fast a quench leaves more disorder than a real glass has, and the composition may really crystallise or unmix.", "cell": "Number 1 of 6. One cell's values scatter about the glass's.", "atoms_in_the_cell": {"La": 24, "O": 64, "Ti": 14}, "structure": {"method": "A learned potential's quench, last relaxed in r²SCAN+rVV10 by our DFT code.", "cubic_cell_side_angstrom": 11.497, "positions_angstrom": {"La": [[7.58, 11.06, 0.91], [0.35, 11.09, 2.88], [5.31, 8.66, 2.84], [11.38, 5.25, 0.39], [9.05, 8.48, 3.37], [8.27, 3.31, 6.3], [8.7, 10.93, 8.9], [5.35, 5.21, 8.91], [11.48, 1.12, 11.27], [2.09, 3.3, 9.28], [3.98, 11.2, 5.38], [2.26, 3.18, 2.22], [1.32, 10.64, 8.49], [6.49, 8.57, 6.55], [3.06, 7.2, 6.58], [8.09, 7.27, 9.94], [10.44, 7.92, 7.01], [6.12, 2.6, 3.19], [10.59, 8.98, 0.07], [2.17, 8.19, 1.65], [0.06, 4.6, 5.19], [8.12, 2.94, 10.6], [7.61, 5.89, 1.71], [4.93, 8.74, 10.38]], "O": [[1.08, 8.19, 8.16], [10.59, 10.45, 7.31], [3.92, 1.48, 11.37], [4.5, 1.11, 8.29], [3.39, 4.61, 7.45], [7.57, 0.63, 3.26], [10.24, 6.75, 9.16], [8.46, 8.6, 7.9], [9.4, 6.73, 0.54], [5.87, 3.41, 7.09], [9.65, 3.3, 4.42], [1.51, 1.17, 9.55], [0.98, 7.36, 11.15], [5.85, 3.09, 9.92], [3.4, 10.33, 9.79], [9.75, 10.22, 1.91], [11.49, 7.81, 2.51], [8.3, 9.47, 10.71], [7.73, 1.76, 8.31], [6.93, 7.4, 4.37], [1.93, 11.46, 6.4], [10.06, 4.71, 6.98], [4.86, 10.41, 1.12], [8.91, 3.85, 1.44], [4.51, 4.28, 4.54], [6.02, 11.09, 10.14], [10.75, 1.59, 2.07], [8.23, 4.89, 8.93], [6.62, 11.03, 7.15], [11.4, 0.75, 4.97], [4.24, 7.51, 0.69], [7.24, 8.57, 1.79], [11.45, 4.35, 2.61], [4.24, 1.26, 3.05], [0.93, 6.66, 5.87], [6.05, 10.2, 4.55], [6.25, 1.46, 5.5], [2.52, 5.62, 1.52], [0.78, 2.84, 7.04], [10.23, 6.92, 4.74], [0.84, 5.28, 9.21], [8.7, 10.01, 5.1], [10.36, 3.67, 10.09], [5.3, 6.34, 6.19], [6.41, 5.76, 11.35], [4.17, 9.15, 6.5], [3.93, 4.56, 10.85], [1.16, 3.3, 0.08], [4.67, 3.84, 1.68], [1.46, 2.86, 4.38], [3.3, 6.99, 9.21], [0.99, 10.03, 0.89], [6.04, 7.5, 8.79], [10.95, 10.63, 9.94], [11.3, 9.44, 4.8], [8.86, 0.87, 5.96], [3.38, 2.03, 5.98], [7.17, 4.55, 4.32], [3.01, 10.36, 3.15], [2.31, 7.82, 4.01], [6.52, 2.14, 0.84], [5.28, 6.2, 2.71], [1.93, 0.91, 1.62], [8.95, 0.84, 10.93]], "Ti": [[4.21, 5.62, 0.96], [3.57, 0.07, 1.89], [6.18, 1.28, 7.5], [1.51, 6.96, 9.45], [1.42, 1.72, 5.85], [4.26, 3.58, 6.21], [10.09, 4.95, 8.79], [10.19, 11.11, 5.71], [0.49, 7.78, 4.3], [7.38, 11.48, 4.92], [10.07, 3.13, 2.66], [4.42, 0.33, 9.94], [5.86, 5.79, 4.51], [5.03, 2.92, 0.02]]}}, "density": {"method": "The volume that VASP's r²SCAN+rVV10 gave after the learned potential's quench.", "known_error": "It was 4% from the measured density (root mean square) in 45 oxide glasses and dense films.", "g_per_cm3": 5.49}, "thermal_conductivity": {"method": "Calculated by the harmonic theory of Allen and Feldman, in r²SCAN+rVV10 without spin, by our plane-wave PAW DFT code. That relaxed the cell's atoms again at its volume, to 0.003 eV/Å, and found its force constants by perturbation theory, at 500 eV and Γ. They were interpolated to 4×4×4 wavevectors, with the long-ranged forces of the Born charges. A mode's diffusivity sums its couplings to the others by the heat flux, and we gave that sum's delta function a Gaussian's standard deviation of 0.91 meV, which is four spacings of the lower half of the modes. The modes have Bose–Einstein statistics, and the structure is frozen at every temperature. Anharmonicity, the long free paths of sound waves, any electrons' heat and a film's interfaces are left out.", "known_error": "It usually reads low, and it failed its check on films. For about 55 bulk oxide glasses at room temperature, it gave a median 0.8 of the measured value, and 0.65 to 1.1 for eight in ten. About a quarter of those were measured as diffusivities, which we multiplied by our own heat capacities. For 19 oxide and nitride films the median was 0.8 too, but that range was 0.5 to 1.6, and it predicted the changes between one laboratory's films no better than assuming none. In–Zn and In–Ga–Zn oxides read 0.45 to 0.75, and no oxide of Hf or Zr could be checked. Other temperatures are nearly unchecked, and the cold values can be much lower still, as Si₃N₄'s was at 100 K.", "cautions": ["Some of these results are doubtful; see the notes after them."], "at_300_k_w_per_m_k": 0.797, "along_x_y_and_z_at_300_k_w_per_m_k": [0.819, 0.781, 0.791], "by_temperature_w_per_m_k": {"100 K": 0.446, "150 K": 0.587, "200 K": 0.684, "250 K": 0.75, "300 K": 0.797, "400 K": 0.854, "500 K": 0.885, "600 K": 0.903}, "notes_on_the_results": {"cautions": ["In this cell, some interpolated modes away from Γ are imaginary, and are left out."]}}, "dielectric_response": {"method": "Perturbation theory in r²SCAN+rVV10 by our DFT code, on a shifted 2×2×2 mesh, with the ions' part from the harmonic modes at Γ. One soft mode can dominate that part in a cell.", "known_error": "These weren't themselves checked against measurements. In 356 oxide cells both constants were a median 2% above those of a method in VASP, whose static constant erred by about 25% against measured oxides. That one was 1.6 to 1.8 times too high for five of nine films with much La or Zr, and only 0.4 to 0.6 of the four highest measured constants, those of Nb₂O₅, SrTa₂O₆, LaLuO₃ and a bismuth borate.", "electronic_dielectric_constant": 4.37, "static_dielectric_constant": 23.1, "mean_born_charges_e": {"La": 4.2, "O": -2.49, "Ti": 4.18}}, "notes_on_the_results": {"remarks": ["1 of the 6 melts showed Bragg peaks at first, and ended amorphous only when cooled again, faster."]}, "run_times": ["r²SCAN+rVV10 relaxation, perturbation theory with a field and Allen–Feldman sums in our DFT code (102 atoms): 761 s on 16 vCPUs (AMD EPYC)."]}